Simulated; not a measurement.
{"formula": "La2MgTiO6", "space_group": "P2_1/c", "property": "point defect", "of": {"defect": "Ti on Mg's site"}, "method": {"name": "r²SCAN supercell at one k-point, searched from several starting structures in PBEsol, corrected for its size, and set against HSE06's band edges", "program": "VASP 6.6.1, with our DFT code for the band edges and the permittivity, and pydefect 0.10.1 for the correction", "known_error": "This sort of defect wasn't checked systematically, but donors' levels deeper than 0.1 eV were 0.4 eV from measured ones on average, and anion vacancies' 0.6 eV; formation energies were 0.5 eV off for Schottky and Frenkel pairs, nearly all in halides, and a like calculation of neutral oxygen vacancies was 0.8 eV off."}, "notes": ["Charges from +2 to −2 were calculated, in a supercell of 80 atoms whose images lie 11.1 Å apart. There, at one mean-value k-point, away from Γ, VASP relaxed 19 defect structures with PBEsol, and then, with r²SCAN, the best at each charge that the defect held. A relaxation stops, often at its first step in the second functional, once it is predicted to gain under 4 meV more in the first or 8 meV in the second, and that gain is counted. One that runs out of steps may have up to 50 meV left. The size correction (after Kumagai and Oba) uses a static permittivity of 30 to 33 by axis.", "Where Ti has a partly filled d or f shell, its levels are less sure, since r²SCAN misplaces such a shell.", "The remaining notes are on the crystal's structure and ground state.", "In a wide-gap oxide of Ti, V, Nb, Ta, Mo or W, the gap in r²SCAN is typically 0 to 15% below the measured edge of absorption, by our tests."], "caution": "Some of these results are doubtful; see the notes after them.", "values": {"host_band_gap_eV": 4.94, "stable_charges": [2, 1, 0, -1], "transition_levels": [{"charges": "+2/+1", "above_valence_band_eV": 3.92, "below_conduction_band_eV": 1.02}, {"charges": "+1/0", "above_valence_band_eV": 4.17, "below_conduction_band_eV": 0.77}, {"charges": "0/-1", "above_valence_band_eV": 4.38, "below_conduction_band_eV": 0.56}], "formation_energy_with_fermi_level_at_valence_band_top_eV": {"+2": -7.93, "+1": -4.01, "0": 0.16, "-1": 4.54, "-2": 9.49}, "formation_energy_with_fermi_level_in_mid_gap_eV": -2.99, "growth_for_these_energies": {"favours_the_defect": "most", "chemical_potentials_from_elements_at_0_K_eV": {"Ti": -0.89, "Mg": -1.34}, "in_equilibrium_with": ["solid La₄MgTi₃O₁₂ from the Materials Project"]}, "opposite_growth": {"chemical_potentials_from_elements_at_0_K_eV": {"Ti": -9.11, "Mg": -4.85}, "in_equilibrium_with": ["O₂ gas at 1000 K and 1 bar", "solid MgO from the Materials Project", "solid La₂O₃ from the Materials Project"], "adds_to_formation_energy_eV": 4.71}, "unpaired_electrons": {"+2": 0, "+1": 1, "0": 2, "-1": 3}, "capture_of_a_carrier": {"charge_before": 1, "captures": "hole", "zero_phonon_line_eV": 3.92, "relaxation_energy_eV": 0.7, "mean_phonon_energy_meV": 77, "huang_rhys_factor": 9.0, "classical_barrier_to_nonradiative_capture_eV": 3.74, "emission_peak_if_radiative_eV": 3.23, "emission_width_at_300_K_eV": 0.57}}, "structure": {"cell": {"a": 5.559, "b": 5.587, "c": 9.624, "beta": 125.19}, "sites": [["La", "4e", 0.2562, 0.032, 0.7495], ["Mg", "2a", 0, 0, 0], ["Ti", "2d", 0.5, 0, 0.5], ["O", "4e", 0.1795, 0.0172, 0.257], ["O", "4e", 0.2635, 0.7087, 0.0404], ["O", "4e", 0.3341, 0.2212, 0.0421]], "relaxed_in": "r²SCAN", "starting_structure": "a measured one from the Crystallography Open Database"}, "ground_state": {"method": "r²SCAN", "program": "our DFT code", "energy_above_hull_meV_per_atom": 0, "magnetic_order": "none"}, "notes_on_the_results": {"notes": ["Aligned by the mean electrostatic potential, HSE06's valence-band top lies 0.71 eV below r²SCAN's, and its conduction-band bottom 0.55 eV above r²SCAN's, whose gap is 3.68 eV with the supercell's settings. Unless it is said below, a deep level stays put while those edges move, so its depth changes by that edge's shift.", "At a charge of +2, it has 6 O at 1.98 Å, where Mg had 6 O at 2.07 Å. At a charge of +1, with one unpaired electron and 60% of the atoms' spin on one Ti, it has 6 O at 2.01 Å, where Mg had 6 O at 2.07 Å. At a charge of 0, with two unpaired electrons and 40% of the atoms' spin on one Ti, it has 6 O at 2.03 Å, where Mg had 6 O at 2.07 Å. At a charge of −1, with three unpaired electrons and 31% of the atoms' spin on one Ti, it has 6 O at 2.03 Å, where Mg had 6 O at 2.07 Å.", "At a charge of +1 the defect can capture a hole from the valence-band top, which frees 3.92 eV. The atoms then move, by 1.4 amu^½ Å in mass-weighted distance, and give 0.70 eV to phonons, so the emission peaks at 3.23 eV. Of that relaxation, 0.39 eV is the correction for the cell's size, mostly for the ions' polarisation beyond it. The motion and its forces are only those within the cell. By the forces that set off that motion, the phonons' mean energy is 77 meV, and so the Huang–Rhys factor is 9.0. That makes the band 0.54 eV wide at half its height in the cold, and 0.57 eV at 300 K. The two states' parabolas cross 3.7 eV up, which is the classical barrier to capture without light. Any error in HSE06's gap passes into these energies. Stiff modes rule the phonons' mean energy, so the Huang–Rhys factor is a lower bound. This isn't the light of a transition within Ti's own d or f shells, which wasn't calculated. The hole is taken from its band's edge, though by this method it first traps itself in this crystal, by 0.38 eV, which would lower the zero-phonon line by as much. In our tests in GaN, this method's emission peaks were 0.15 to 0.9 eV too low.", "O₂ is taken as no richer than at 1000 K and 1 bar, and all else is at 0 K. With the Fermi level less than 4.01 eV above the valence-band top, or less than 0.40 eV below the conduction-band bottom, its energy is below zero, so it would form until it had pushed the Fermi level back.", "By this method, the last electron at a charge of −1 is bound hardly more deeply, if at all, than one that traps itself in the perfect crystal, which gains 0.62 eV with its self-interaction avoided. So it may belong or pass to the host, and that charge may not be stable. The charge 0 is stable by only 0.11 eV, which is within this method's error, so it may not be stable at all. Each charge's spin was chosen at a k-point that splits degenerate levels, and in PBEsol unless another came close there, so a higher one may be the true one. Only the nearest neighbours are listed, so longer bonds may be left out. In such a compound of Ti, HSE06's gap may be too wide as well as too narrow, and the levels' depths err with it. The edges' error also passes into the formation energies of charged states, and of those with a shallow or localised carrier."]}, "run_times": {"this_property": ["Our DFT code, r²SCAN single point (20 atoms, 36 k-points): 18 s on 4 vCPUs (AMD EPYC).", "Our DFT code, HSE06 single point with band energies (20 atoms, 24 k-points, bands at 3 k-points): 62 s on 16 vCPUs (AMD EPYC).", "Our DFT code, r²SCAN single point with band energies (20 atoms, 72 k-points, bands at 4 k-points): 31 s on 4 vCPUs (AMD EPYC).", "Our DFT code, r²SCAN DFPT Γ-point phonons, permittivity and Born charges with their ground state (20 atoms, 36 k-points, further k-points of its own for the field's response): 52 s on 16 vCPUs (AMD EPYC).", "pydefect, finite-size charge corrections, 19 runs: 2 to 4 s each on 4 vCPUs (AMD EPYC), summing to 55 s.", "Its runs, timed or not, include those on the perfect crystal, and any on an element, but not those behind its hull of competing phases."]}}